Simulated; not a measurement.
{"formula": "Y2WO6", "space_group": "P2_12_12_1", "property": "point defect", "of": {"defect": "Cl on O's site", "site": ["O", "4a", 0.1831, 0.6374, 0.8194]}, "method": {"name": "r²SCAN supercell at one k-point, searched from several starting structures in PBEsol, corrected for its size, and set against HSE06's band edges", "program": "VASP 6.6.1, with our DFT code for the band edges and the permittivity, our DFT code for the search for higher spins, and pydefect 0.10.1 for the correction"}, "notes": ["Only the nearest neighbours are listed, so longer bonds may be left out. In such a compound of W, HSE06's gap may be too wide as well as too narrow, and the levels' depths err with it. The edges' error also passes into the formation energies of charged states, and of those with a shallow or localised carrier.", "The remaining notes are on the crystal's structure and ground state.", "A real form can lie above another if it is made at high pressure or temperature. DFT can also misrank two forms, as r²SCAN puts rutile above anatase, and hcp Co above bcc.", "In a wide-gap oxide of Ti, V, Nb, Ta, Mo or W, the gap in r²SCAN is typically 0 to 15% below the measured edge of absorption, by our tests."], "caution": "Some of these results are doubtful; see the notes after them.", "structure": {"cell": {"a": 5.22, "b": 9.049, "c": 9.905}, "sites": [["Y", "4a", 0.0196, 0.103, 0.4656], ["Y", "4a", 0.0369, 0.2195, 0.8719], ["W", "4a", 0.0392, 0.495, 0.3471], ["O", "4a", 0.0827, 0.8439, 0.0307], ["O", "4a", 0.1749, 0.9528, 0.2965], ["O", "4a", 0.1831, 0.6374, 0.8194], ["O", "4a", 0.1932, 0.6392, 0.2365], ["O", "4a", 0.2307, 0.1129, 0.0679], ["O", "4a", 0.2525, 0.4102, 0.9936]], "relaxed_in": "r²SCAN", "starting_structure": "a measured one from the Crystallography Open Database"}, "values": {"host_band_gap_eV": 4.99, "stable_charges": [1, 0], "further_charges_may_be_stable": true, "transition_levels": [{"charges": "+1/0", "above_valence_band_eV": 3.94, "below_conduction_band_eV": 1.05}], "formation_energy_with_fermi_level_at_valence_band_top_eV": {"+1": -2.31, "0": 1.62}, "formation_energy_with_fermi_level_in_mid_gap_eV": 0.18, "growth_for_these_energies": {"favours_the_defect": "most", "chemical_potentials_from_elements_at_0_K_eV": {"Cl": -1.82, "O": -3.18}, "in_equilibrium_with": ["elemental W", "solid YOCl from the Materials Project", "solid YWO₄Cl from the Materials Project"]}, "unpaired_electrons": {"+1": 0, "0": 1}, "capture_of_a_carrier": {"charge_before": 0, "captures": "hole", "zero_phonon_line_eV": 3.94, "relaxation_energy_eV": 0.99, "mean_phonon_energy_meV": 75, "huang_rhys_factor": 13.2, "classical_barrier_to_nonradiative_capture_eV": 2.18, "emission_peak_if_radiative_eV": 2.94, "emission_width_at_300_K_eV": 0.68}}, "ground_state": {"method": "r²SCAN", "program": "our DFT code", "energy_above_hull_meV_per_atom": 16, "magnetic_order": "none"}, "notes_on_the_results": {"notes": ["Charges from +1 to −1 were calculated, in a supercell of 72 atoms whose images lie 10.4 Å apart. There, at one mean-value k-point, away from Γ, VASP relaxed eleven defect structures with PBEsol, and then, with r²SCAN, the best at each charge that the defect held. A relaxation stops, often at its first step in the second functional, once it is predicted to gain under 4 meV more in the first or 8 meV in the second, and that gain is counted. One that runs out of steps may have up to 50 meV left. The size correction (after Kumagai and Oba) uses a static permittivity of 16.9 to 19.6 by axis. Of three sites it is on the one that is lowest at a charge of +1, by 0.49 and 0.95 eV in PBEsol. Its other charges were started only there, and on another site its levels may differ. Of the six sites that O has, only three were calculated.", "Aligned by the mean electrostatic potential, HSE06's valence-band top lies 0.74 eV below r²SCAN's, and its conduction-band bottom 0.44 eV above r²SCAN's, whose gap is 3.81 eV with the supercell's settings. These values leave out spin–orbit coupling, which narrows the ground state's gap by 0.08 eV. Unless it is said below, a deep level stays put while those edges move, so its depth changes by that edge's shift.", "At a charge of +1, it has 1 W at 2.52 Å, 3 Y at 2.57 to 2.91 Å and 4 O at 2.72 to 3.05 Å, where O had 1 W at 1.90 Å, 2 Y at 2.34 to 2.40 Å and 4 O at 2.57 to 2.85 Å, and lies 0.4 Å off the site. At a charge of 0, with one unpaired electron and 76% of the atoms' spin on one W, it has 1 W at 2.49 Å, 3 Y at 2.55 to 2.91 Å and 3 O at 2.73 to 2.97 Å, where O had 1 W at 1.90 Å, 2 Y at 2.34 to 2.40 Å and 3 O at 2.57 to 2.85 Å, and lies 0.5 Å off the site.", "Where a closed shell's last filled and first empty orbitals lay close in energy and were at least partly localised, our DFT code relaxed it in r²SCAN both without spin and as a triplet. For the charge of −1, where they lay 0.07 eV apart, the triplet was then relaxed in VASP too, and there it lies 0.87 eV lower than the closed shell once the spread carriers have moved with the band edges (0.43 eV lower before), and so takes its place. No state with opposed spins and no net moment was sought.", "At a charge of 0 the defect can capture a hole from the valence-band top, which frees 3.94 eV. The atoms then move, by 2.5 amu^½ Å in mass-weighted distance, and give 0.99 eV to phonons, so the emission peaks at 2.94 eV. Of that relaxation, 0.33 eV is the correction for the cell's size, mostly for the ions' polarisation beyond it. The motion and its forces are only those within the cell. By the forces that set off that motion, the phonons' mean energy is 75 meV, and so the Huang–Rhys factor is 13. That makes the band 0.64 eV wide at half its height in the cold, and 0.68 eV at 300 K. The two states' parabolas cross 2.2 eV up, which is the classical barrier to capture without light. Any error in HSE06's gap passes into these energies. Stiff modes rule the phonons' mean energy, so the Huang–Rhys factor is a lower bound. The hole is taken from its band's edge, though by this method it first traps itself in this crystal, by 1.03 eV, which would lower the zero-phonon line by as much. In our tests in GaN, this method's emission peaks were 0.15 to 0.9 eV too low.", "At a charge of −1 the extra electrons spread widely from each of the search's usual starting structures that settled in PBEsol, whose conduction band lies too low. So three distorted starting structures were relaxed again at a k-point where that band lies 0.07 eV higher. None gave a settled structure with those electrons localised in the gap. The triplet at that charge comes from a separate test. A DX centre isn't ruled out.", "These further numbers aren't settled. A state at a charge of −1 isn't counted, since a carrier is too loosely held for this method to be trusted on its energy. If it is counted, then by r²SCAN's own states, at +1, 0 and −1, (0/−1) lies 0.15 eV below the conduction-band bottom. A carrier in a wide orbital is counted from its band edge there, and moves with it from r²SCAN to HSE06. The energy of so spread an electron depends on the cell. At its one k-point, the perfect crystal's lowest empty level lies 0.00 eV above the conduction-band bottom.", "Cl₂ and O₂ are taken as no richer than at 1000 K and 1 bar, and all else is at 0 K. With the Fermi level less than 2.31 eV above the valence-band top its energy is below zero, so it would form until it had pushed the Fermi level back. The supercell's shape and volume were held, and the strain around this Cl reaches its images, so the formation energies may be too high or too low.", "The remaining notes are on the crystal's structure and ground state.", "The crystal lies 16 meV per atom above another structure of this formula, one from the Materials Project in space group P2/c."], "on_the_method": {"known_error": "Twenty donors' levels were 0.15 eV from measured ones on average, but the seven deeper than 0.1 eV were 0.4 off and the worst 1.4; formation energies were 0.5 eV off for Schottky and Frenkel pairs, nearly all in halides, and a like calculation of neutral oxygen vacancies was 0.8 eV off."}}, "run_times": {"this_property": ["Our DFT code, r²SCAN single point (36 atoms, 24 k-points): 27 s on 4 vCPUs (AMD EPYC).", "Our DFT code, HSE06 single point with band energies (36 atoms, 12 k-points, bands at 3 k-points): 3.7 min on 16 vCPUs (AMD EPYC).", "Our DFT code, r²SCAN single point with band energies (36 atoms, 54 k-points, bands at 4 k-points): 15 s on 16 vCPUs (AMD EPYC).", "Our DFT code, r²SCAN DFPT Γ-point phonons, permittivity and Born charges with their ground state (36 atoms, 24 k-points, further k-points of its own for the field's response): 2.8 min on 16 vCPUs (AMD EPYC).", "pydefect, finite-size charge corrections, 15 runs: 2 to 3 s each on 4 vCPUs, summing to 33 s.", "Our DFT code, r²SCAN relaxation of a supercell's atoms, to compare its spins, 2 runs (72 atoms, 1 k-point): 92 s (5 steps) and 6.4 min (spin-polarised, 8 steps) on 4 vCPUs (Intel Xeon).", "Its runs, timed or not, include those on the perfect crystal, and any on an element, but not those behind its hull of competing phases."]}}